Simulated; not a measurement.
{"solid": "Ir2Al9", "about": "A crystal that was tested as a rival to conductors in their atomic layer deposition. It may be unstable, or no solid at these temperatures. It was relaxed from a database's structure, with no shaking. No other forms were searched, so this needn't be the lowest or the usual one.", "method": "Plane-wave PAW DFT, with no Hubbard U or spin–orbit coupling. rev-vdW-DF2 made the structures, and the other functionals are single points on those. Each energy had a search for lower electronic states, and is extrapolated to no smearing. optB88-vdW is close kin to rev-vdW-DF2, so their agreement shows little, and RPBE has no dispersion, which leaves layered and molecular crystals strained or unbound. Every functional's thermal terms come from rev-vdW-DF2's harmonic phonons (by phonopy), at a fixed volume, with no electronic, magnetic or configurational entropy. Melting, sublimation and other changes of phase are ignored.", "lab_check": "Against 26 measured enthalpies of formation of silicides and aluminides, the mean absolute error was 0.032 eV an atom (5.9% of the mean size) in rev-vdW-DF2, 0.046 (8.6%) in r²SCAN+rVV10, 0.049 (9.1%) in optB88-vdW and 0.026 (4.8%) in RPBE. In rev-vdW-DF2, 226 differences between them of over 0.1 eV an atom (0.29 on average) were 15% off, and 100% had the right sign. So rev-vdW-DF2 met our pass mark (0.07 eV an atom and 15%, with differences under 50% off and 85% right in sign). Other solids weren't checked.", "formation_in_eV_an_atom": {"from": "solid Ir and solid Al", "static_energy": {"rev-vdW-DF2": -0.521, "r²SCAN+rVV10": -0.532, "optB88-vdW": -0.556, "RPBE": -0.511}, "agreement_on_that": "The methods agree on the sign, and range over 0.05 eV an atom, or 8% of their mean.", "enthalpy_at_298_K": {"rev-vdW-DF2": -0.518, "r²SCAN+rVV10": -0.529, "optB88-vdW": -0.553, "RPBE": -0.509}, "free_energy_at_200_°C": {"rev-vdW-DF2": -0.507, "r²SCAN+rVV10": -0.518, "optB88-vdW": -0.542, "RPBE": -0.498}, "free_energy_at_300_°C": {"rev-vdW-DF2": -0.505, "r²SCAN+rVV10": -0.516, "optB88-vdW": -0.54, "RPBE": -0.495}, "free_energy_at_400_°C": {"rev-vdW-DF2": -0.502, "r²SCAN+rVV10": -0.513, "optB88-vdW": -0.537, "RPBE": -0.492}}, "in_rev-vdW-DF2": {"space_group": "P2_1/c (14)", "volume_in_Å³_an_atom": 16.35, "shortest_distances_in_Å": {"Al–Al": 2.741, "Al–Ir": 2.467}, "structure": {"cell": {"a_Å": 6.387, "b_Å": 6.455, "c_Å": 8.759, "alpha": 90.0, "beta": 94.952, "gamma": 90.0}, "fractional_positions": "Al 0.5000 0.5000 0.5000; Al 0.5000 0.0000 0.0000; Al 0.2885 0.3958 0.9602; Al 0.7115 0.8958 0.5398; Al 0.1000 0.4817 0.2288; Al 0.9000 0.9817 0.2712; Al 0.9000 0.5183 0.7712; Al 0.1000 0.0183 0.7288; Al 0.1116 0.6944 0.5020; Al 0.8884 0.1944 0.9980; Al 0.8884 0.3056 0.4980; Al 0.1116 0.8056 0.0020; Al 0.4018 0.7852 0.2733; Al 0.5982 0.2852 0.2267; Al 0.5982 0.2148 0.7267; Al 0.4018 0.7148 0.7733; Al 0.2885 0.1042 0.4602; Al 0.7115 0.6042 0.0398; Ir 0.2357 0.3766 0.6683; Ir 0.7643 0.8766 0.8317; Ir 0.7643 0.6234 0.3317; Ir 0.2357 0.1234 0.1683"}, "phonons": {"atoms_in_the_supercell": 44, "highest_in_cm⁻¹_with_no_LO–TO_splitting": 447, "zero_point_energy_in_eV_an_atom": 0.041, "entropy_at_298_K_in_J/K_a_mole_of_formula_units": 300.1}}, "run_times": ["rev-vdW-DF2 relaxation of a crystal (22 atoms): 14 s on 16 vCPUs (AMD EPYC).", "rev-vdW-DF2 single point, with a search for lower electronic states (22 atoms): 26 s on 16 vCPUs (AMD EPYC).", "r²SCAN+rVV10 single point, with a search for lower electronic states (22 atoms): 36 s on 16 vCPUs (AMD EPYC).", "optB88-vdW single point, with a search for lower electronic states (22 atoms): 31 s on 16 vCPUs (AMD EPYC).", "RPBE single point, with a search for lower electronic states (22 atoms): 20 s on 16 vCPUs (AMD EPYC).", "rev-vdW-DF2 forces for phonopy's finite displacements, in the DFT code (44 atoms): 289 s on 16 vCPUs (AMD EPYC)."]}